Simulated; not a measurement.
{"series": "On surfaces of AlF₃, a metal atom takes 2 NH₂ in exchange for the surface's halide", "what_changes": "the face or the site", "about": "These values are gathered from the members' own records, and the series may have further members that aren't given here. A pair of members is compared in the methods that have both. The methods disagree on it if two put it in opposite orders, each by more than any stated margin, and it's otherwise too close to tell if one is within that margin. Signs are counted likewise. A percentage is null where the mean size is within the margin. Agreement between methods doesn't show that they're right.", "quantities": [{"quantity": "the energy to take up the last ligand from its acid, in eV", "methods_and_checks": ["A model of a step in thermal atomic layer etching. Materials and reagents are varied systematically, so this pair needn't be a known or workable etch. Each value is the energy of its equation's right side less the left, so a large positive one is a very unfavourable step. What isn't in square brackets is a gas. Each gas is the one written molecule, though some would condense or form dimers, as those of Al and Ga do strongly. Plane-wave PAW DFT, with no zero-point terms. Learned potentials proposed the structures, r²SCAN+rVV10 converged them, and any other method is a single point on those. RPBE has no dispersion term, so can put a state that dispersion binds, as it does a large adsorbed molecule, far too high. This sort missed our check against the temperatures at which chlorosilanes and TiCl₄ begin to etch fluoride powders, which tests only an order. Over 17 cases, the energy of an atom's whole removal from one flat face in r²SCAN+rVV10 put 28 of 38 like pairs (74%) in the measured order, where the mark was 75% and chance gives 50%. Those cases rest on seven slabs, and no other ligand or sort of surface was tested. With two or more ligands on the atom, one search alone can miss a far lower form. "], "members": [{"member": "α-AlF₃(01-12) at its fivefold site", "note": "[Al with 1 NH₂] + NH₃ → [Al with 2 NH₂] + HF.", "r²SCAN+rVV10": 0.99, "HSE06-D3(BJ)": 0.95, "rev-vdW-DF2": 0.91, "RPBE": 1.13, "ωB97M-V": 0.92}, {"member": "α-AlF₃(01-12) at its sixfold site", "note": "[Al with 1 NH₂] + NH₃ → [Al with 2 NH₂] + HF. With 2 NH₂, 1 of the surface's own F has gone to a new site, and that state's energy includes this, on which the methods can differ much.", "r²SCAN+rVV10": 0.57, "HSE06-D3(BJ)": 0.47, "rev-vdW-DF2": 0.5, "RPBE": 0.68, "ωB97M-V": 0.52}, {"member": "α-AlF₃(01-12) with one added AlF₃ unit", "note": "[Al with 1 NH₂] + NH₃ → [Al with 2 NH₂] + HF. With 1 NH₂, the Al atom has moved 3.4 Å from its site. With 2 NH₂, the Al atom has moved 3.4 Å from its site.", "r²SCAN+rVV10": 0.55, "HSE06-D3(BJ)": 0.42, "rev-vdW-DF2": 0.48, "RPBE": 0.59, "ωB97M-V": 0.49}], "agreement": {"margin": 0.03, "all methods but RPBE": {"on_each_member's_sign": {"agree": 3, "disagree": 0}, "on_each_pair's_order": {"agree": 2, "disagree": 0, "too_close_to_tell": 1}}, "all methods": {"on_each_member's_sign": {"agree": 3, "disagree": 0}, "on_each_pair's_order": {"agree": 2, "disagree": 0, "too_close_to_tell": 1}}, "HSE06-D3(BJ) against r²SCAN+rVV10": {"on_each_member's_sign": {"agree": 3, "disagree": 0}, "on_each_pair's_order": {"agree": 2, "disagree": 0, "too_close_to_tell": 1}, "mean_difference": -0.09, "mean_absolute_difference_as_percent_of_the_mean_size": 12.8, "mean_absolute_difference_in_changes_between_members_as_percent_of_their_mean_size": 20.5}, "rev-vdW-DF2 against r²SCAN+rVV10": {"on_each_member's_sign": {"agree": 3, "disagree": 0}, "on_each_pair's_order": {"agree": 2, "disagree": 0, "too_close_to_tell": 1}, "mean_difference": -0.0733, "mean_absolute_difference_as_percent_of_the_mean_size": 10.4, "mean_absolute_difference_in_changes_between_members_as_percent_of_their_mean_size": 2.3}, "ωB97M-V against r²SCAN+rVV10": {"on_each_member's_sign": {"agree": 3, "disagree": 0}, "on_each_pair's_order": {"agree": 2, "disagree": 0, "too_close_to_tell": 1}, "mean_difference": -0.06, "mean_absolute_difference_as_percent_of_the_mean_size": 8.5, "mean_absolute_difference_in_changes_between_members_as_percent_of_their_mean_size": 4.5}, "RPBE against r²SCAN+rVV10": {"on_each_member's_sign": {"agree": 3, "disagree": 0}, "on_each_pair's_order": {"agree": 2, "disagree": 0, "too_close_to_tell": 1}, "mean_difference": 0.0967, "mean_absolute_difference_as_percent_of_the_mean_size": 13.7, "mean_absolute_difference_in_changes_between_members_as_percent_of_their_mean_size": 22.7}}}, {"quantity": "the energy for the atom to leave with its ligands, in eV", "methods_and_checks": ["A model of a step in thermal atomic layer etching. Materials and reagents are varied systematically, so this pair needn't be a known or workable etch. Each value is the energy of its equation's right side less the left, so a large positive one is a very unfavourable step. What isn't in square brackets is a gas. Each gas is the one written molecule, though some would condense or form dimers, as those of Al and Ga do strongly. Plane-wave PAW DFT, with no zero-point terms. Learned potentials proposed the structures, r²SCAN+rVV10 converged them, and any other method is a single point on those. RPBE has no dispersion term, so can put a state that dispersion binds, as it does a large adsorbed molecule, far too high. This sort missed our check against the temperatures at which chlorosilanes and TiCl₄ begin to etch fluoride powders, which tests only an order. Over 17 cases, the energy of an atom's whole removal from one flat face in r²SCAN+rVV10 put 28 of 38 like pairs (74%) in the measured order, where the mark was 75% and chance gives 50%. Those cases rest on seven slabs, and no other ligand or sort of surface was tested. With two or more ligands on the atom, one search alone can miss a far lower form. "], "members": [{"member": "α-AlF₃(01-12) at its fivefold site", "note": "[Al with 2 NH₂] → [vacancy] + AlF(NH₂)₂. In r²SCAN+rVV10 the vacancy can heal by 0.7 eV.", "r²SCAN+rVV10": 6.1, "HSE06-D3(BJ)": 5.67, "rev-vdW-DF2": 5.26, "RPBE": 3.38, "ωB97M-V": 5.91}, {"member": "α-AlF₃(01-12) at its sixfold site", "note": "[Al with 2 NH₂] → [vacancy] + AlF(NH₂)₂. With 2 NH₂, 1 of the surface's own F has gone to a new site, and that state's energy includes this, on which the methods can differ much. In r²SCAN+rVV10 the vacancy can heal by 0.8 eV.", "r²SCAN+rVV10": 6.58, "HSE06-D3(BJ)": 6.21, "rev-vdW-DF2": 5.72, "RPBE": 3.91, "ωB97M-V": 6.37}, {"member": "α-AlF₃(01-12) with one added AlF₃ unit", "note": "[Al with 2 NH₂] → [vacancy] + AlF(NH₂)₂. With 2 NH₂, the Al atom has moved 3.4 Å from its site.", "r²SCAN+rVV10": 4.68, "HSE06-D3(BJ)": 4.45, "rev-vdW-DF2": 4.12, "RPBE": 2.83, "ωB97M-V": 4.53}], "agreement": {"margin": 0.03, "all methods but RPBE": {"on_each_member's_sign": {"agree": 3, "disagree": 0}, "on_each_pair's_order": {"agree": 3, "disagree": 0}}, "all methods": {"on_each_member's_sign": {"agree": 3, "disagree": 0}, "on_each_pair's_order": {"agree": 3, "disagree": 0}}, "HSE06-D3(BJ) against r²SCAN+rVV10": {"on_each_member's_sign": {"agree": 3, "disagree": 0}, "on_each_pair's_order": {"agree": 3, "disagree": 0}, "mean_difference": -0.343, "mean_absolute_difference_as_percent_of_the_mean_size": 5.9, "mean_absolute_difference_in_changes_between_members_as_percent_of_their_mean_size": 10.5}, "rev-vdW-DF2 against r²SCAN+rVV10": {"on_each_member's_sign": {"agree": 3, "disagree": 0}, "on_each_pair's_order": {"agree": 3, "disagree": 0}, "mean_difference": -0.753, "mean_absolute_difference_as_percent_of_the_mean_size": 13.0, "mean_absolute_difference_in_changes_between_members_as_percent_of_their_mean_size": 15.8}, "ωB97M-V against r²SCAN+rVV10": {"on_each_member's_sign": {"agree": 3, "disagree": 0}, "on_each_pair's_order": {"agree": 3, "disagree": 0}, "mean_difference": -0.183, "mean_absolute_difference_as_percent_of_the_mean_size": 3.2, "mean_absolute_difference_in_changes_between_members_as_percent_of_their_mean_size": 3.2}, "RPBE against r²SCAN+rVV10": {"on_each_member's_sign": {"agree": 3, "disagree": 0}, "on_each_pair's_order": {"agree": 3, "disagree": 0}, "mean_difference": -2.41, "mean_absolute_difference_as_percent_of_the_mean_size": 41.7, "mean_absolute_difference_in_changes_between_members_as_percent_of_their_mean_size": 45.8}}}, {"quantity": "the energy of the whole removal from this site, in eV", "methods_and_checks": ["A model of a step in thermal atomic layer etching. Materials and reagents are varied systematically, so this pair needn't be a known or workable etch. Each value is the energy of its equation's right side less the left, so a large positive one is a very unfavourable step. What isn't in square brackets is a gas. Each gas is the one written molecule, though some would condense or form dimers, as those of Al and Ga do strongly. Plane-wave PAW DFT, with no zero-point terms. Learned potentials proposed the structures, r²SCAN+rVV10 converged them, and any other method is a single point on those. RPBE has no dispersion term, so can put a state that dispersion binds, as it does a large adsorbed molecule, far too high. This sort missed our check against the temperatures at which chlorosilanes and TiCl₄ begin to etch fluoride powders, which tests only an order. Over 17 cases, the energy of an atom's whole removal from one flat face in r²SCAN+rVV10 put 28 of 38 like pairs (74%) in the measured order, where the mark was 75% and chance gives 50%. Those cases rest on seven slabs, and no other ligand or sort of surface was tested. With two or more ligands on the atom, one search alone can miss a far lower form. "], "members": [{"member": "α-AlF₃(01-12) at its fivefold site", "note": "[surface] + 2 NH₃ → [vacancy] + AlF(NH₂)₂ + 2 HF. In r²SCAN+rVV10 the vacancy can heal by 0.7 eV.", "r²SCAN+rVV10": 7.59, "HSE06-D3(BJ)": 6.99, "rev-vdW-DF2": 6.58, "RPBE": 5.1, "ωB97M-V": 7.27}, {"member": "α-AlF₃(01-12) at its sixfold site", "note": "[surface] + 2 NH₃ → [vacancy] + AlF(NH₂)₂ + 2 HF. In r²SCAN+rVV10 the vacancy can heal by 0.8 eV.", "r²SCAN+rVV10": 7.65, "HSE06-D3(BJ)": 7.06, "rev-vdW-DF2": 6.64, "RPBE": 5.18, "ωB97M-V": 7.33}, {"member": "α-AlF₃(01-12) with one added AlF₃ unit", "note": "[surface] + 2 NH₃ → [vacancy] + AlF(NH₂)₂ + 2 HF.", "r²SCAN+rVV10": 5.4, "HSE06-D3(BJ)": 4.95, "rev-vdW-DF2": 4.68, "RPBE": 3.68, "ωB97M-V": 5.13}], "agreement": {"margin": 0.03, "all methods but RPBE": {"on_each_member's_sign": {"agree": 3, "disagree": 0}, "on_each_pair's_order": {"agree": 3, "disagree": 0}}, "all methods": {"on_each_member's_sign": {"agree": 3, "disagree": 0}, "on_each_pair's_order": {"agree": 3, "disagree": 0}}, "HSE06-D3(BJ) against r²SCAN+rVV10": {"on_each_member's_sign": {"agree": 3, "disagree": 0}, "on_each_pair's_order": {"agree": 3, "disagree": 0}, "mean_difference": -0.547, "mean_absolute_difference_as_percent_of_the_mean_size": 7.9, "mean_absolute_difference_in_changes_between_members_as_percent_of_their_mean_size": 6.7}, "rev-vdW-DF2 against r²SCAN+rVV10": {"on_each_member's_sign": {"agree": 3, "disagree": 0}, "on_each_pair's_order": {"agree": 3, "disagree": 0}, "mean_difference": -0.913, "mean_absolute_difference_as_percent_of_the_mean_size": 13.3, "mean_absolute_difference_in_changes_between_members_as_percent_of_their_mean_size": 12.9}, "ωB97M-V against r²SCAN+rVV10": {"on_each_member's_sign": {"agree": 3, "disagree": 0}, "on_each_pair's_order": {"agree": 3, "disagree": 0}, "mean_difference": -0.303, "mean_absolute_difference_as_percent_of_the_mean_size": 4.4, "mean_absolute_difference_in_changes_between_members_as_percent_of_their_mean_size": 2.2}, "RPBE against r²SCAN+rVV10": {"on_each_member's_sign": {"agree": 3, "disagree": 0}, "on_each_pair's_order": {"agree": 3, "disagree": 0}, "mean_difference": -2.23, "mean_absolute_difference_as_percent_of_the_mean_size": 32.4, "mean_absolute_difference_in_changes_between_members_as_percent_of_their_mean_size": 34.2}}}]}